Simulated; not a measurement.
{"formula": "TiV4Cr", "space_group": "P2_1/m", "property": "plasma frequency and Fermi velocity", "method": {"name": "r²SCAN", "program": "The DFT code and BoltzTraP2 26.3.1", "known_error": "In our tests on 28 metals, its plasma frequencies missed the measured ones by 13% in the median and were mostly too high, most of all in the magnets Fe and FeSn, at 1.7 and 2.6 times the measured."}, "notes": ["BoltzTraP2 interpolated the bands from 876 irreducible k-points. The sums over the Fermi surface are at 300 K, without spin–orbit coupling. The plasma frequency is Drude's, unscreened. All electrons are taken to have one mean free path λ, which isn't calculated. Correlations that make electrons heavier are left out.", "These are the figures of the magnetic order that is given, and can change much with that order.", "The remaining notes are on the crystal's structure and ground state.", "r²SCAN puts the magnetic metals Cr, Fe and Co too low in energy beside many of their compounds, so one that has been made can seem unstable, most of all where that element is among its competing phases.", "r²SCAN can give a metal moments that are too large, or that the real one lacks, and can choose the wrong order.", "r²SCAN's large moments on V made several metals' volumes over 5% too large in our tests."], "caution": "The crystal's structure or ground state is in some doubt; see the notes after the results.", "structure": {"cell": {"a": 5.334, "b": 4.255, "c": 7.981, "beta": 109.9}, "sites": [["Ti", "2e", 0.1305, 0.25, 0.2522], ["V", "2e", 0.1338, 0.25, 0.9175], ["V", "2e", 0.1208, 0.25, 0.587], ["V", "2e", 0.613, 0.25, 0.5784], ["V", "2e", 0.6286, 0.25, 0.9148], ["Cr", "2e", 0.6281, 0.25, 0.2469]], "relaxed_in": "r²SCAN", "starting_structure": "a calculated one from the Alexandria database"}, "values": {"plasma_frequency_eV": 2.75, "rms_fermi_velocity_1e5_m_per_s": 2.31, "resistivity_times_mean_free_path_1e-16_ohm_m2": 16.8, "lowest_plasma_frequency_eV": 2.22, "highest_plasma_frequency_eV": 3.33, "resistivity_times_mean_free_path_along_best_axis_1e-16_ohm_m2": 11.4, "resistivity_times_mean_free_path_along_worst_axis_1e-16_ohm_m2": 25.7, "spin_polarisation_of_current_percent": 0}, "ground_state": {"method": "r²SCAN", "program": "dft", "energy_above_hull_meV_per_atom": 47, "magnetic_order": "ferrimagnetic"}, "notes_on_the_results": {"notes": ["The plasma frequency is 3.33 eV along a, 2.56 along b and 2.22 normal to the ab plane, with a root mean square of 2.75.", "The resistivity times λ is 11.4 × 10⁻¹⁶ Ω m² along a, 19.3 along b and 25.7 normal to the ab plane, with a harmonic mean of 16.8.", "The mean plasma frequency is 1.94 eV for the majority spin and 1.94 eV for the minority spin, which add in squares. In these sums the two spins have 0.43 and 0.34 states per eV and atom, with root-mean-square velocities of 2.19 and 2.45 × 10⁵ m/s. With one relaxation time, the current's spin polarisation is 0%.", "The remaining notes are on the crystal's structure and ground state.", "In its magnetic order, a distortion shifts atoms by up to 0.06 Å, which is averaged out in the structure that is given."]}, "run_times": {"this_property": ["r²SCAN single point with band energies, 6 runs (12 atoms, 560 k-points, spin-polarised): from 36 s (bands at 126 k-points) to 2.1 min (bands at 320 k-points) on 16 vCPUs, summing to 8.6 min.", "BoltzTraP2, band interpolation and Boltzmann transport, 3 runs (12 atoms): from 6 s (19 bands, 126 irreducible k-points) to 10 s (20 bands, 876 irreducible k-points) on 4 vCPUs (Intel Xeon), summing to 24 s.", "Together these used 2.3 vCPU-hours."]}}